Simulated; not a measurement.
{"formula": "ThNiSi3", "space_group": "Cmmm", "property": "orbital make-up of the electronic states", "method": {"name": "r²SCAN, with Löwdin's projections of the states", "program": "our DFT code", "known_error": "In our tests on 61 crystals, our DFT code and VASP agreed within 0.05 eV on a centre and 1 point on a share nine times in ten, but another choice of orbitals often changes a share by 10 to 60% of itself, and typically moves a centre by 0.1 eV, or by 0.3 for an early metal's d and 0.7 for a metal's p."}, "notes": ["Our DFT code projects the states on free atoms' orbitals, made orthogonal by Löwdin's method, and our own script averages over energy, so counts and shares are approximate.", "A shell's centre is the mean energy of the middle 80% of its filled states, over all its element's atoms, and its marks are the means around their 10% and 90% points. Its count includes its share of the bonds, so a formally empty shell has one too.", "Energies are from the Fermi level, and states are counted down to −12 eV, or −17 for Th 6d and Si 3p. A shell may have gaps between its marks, so its centre is a mean and needn't be a level. Weight in a distant band can pull a mark far out, and the centre too.", "Densities of states are of both spins, and are converged to about 5%, except beside narrow peaks and in dips. Those at the Fermi level are averaged over about 0.1 eV, so beside a steep edge they take in its tail.", "The rest of the states lies in shells that aren't named, such as most elements' outer s, or in no orbital, as between the atoms. Most metals' empty p shells aren't projected on, so their neighbours' counts and shares take in part of that weight.", "The d shell of Th is wide enough to take in part of the neighbours' states, so its weight in the filled states and at the Fermi level can be too high.", "The f shell of Th is empty in the free atom, so its count is mixed in from other states, and its weight in the filled states and at the Fermi level depends much on the projection.", "These states are calculated without spin–orbit coupling, which would split Th 5f and Th 6d."], "caution": "The crystal's structure or ground state is in some doubt; see the notes after the results.", "values": {"filled_shells": {"Th 6d": {"electrons_per_atom": 3.1, "centre_eV": -3.42, "lower_mark_eV": -8.5, "upper_mark_eV": -0.9}, "Th 5f": {"electrons_per_atom": 0.6, "centre_eV": -2.27, "lower_mark_eV": -6.0, "upper_mark_eV": -0.3}, "Ni 3d": {"electrons_per_atom": 8.9, "centre_eV": -2.99, "lower_mark_eV": -4.5, "upper_mark_eV": -1.6}, "Si 3p": {"electrons_per_atom": 2.7, "centre_eV": -3.93, "lower_mark_eV": -8.1, "upper_mark_eV": -1.4}}, "states_at_the_fermi_level_per_eV_per_atom": 0.29, "mean_states_per_eV_per_atom_in_ranges_from_the_fermi_level": {"−1.5 to 0 eV": 0.35, "−0.3 to 0 eV": 0.23, "0 to 0.3 eV": 0.39, "0 to 1.5 eV": 0.55}, "shares_at_the_fermi_level_percent": {"Si 3p": 33, "Th 6d": 21, "Th 5f": 20, "Ni 3d": 14, "the rest": 11}, "states_at_the_fermi_level_per_eV_per_atom_of_its_element": {"Th 6d": 0.31, "Th 5f": 0.28, "Ni 3d": 0.21, "Si 3p": 0.16}}, "structure": {"cell": {"a": 4.037, "b": 21.112, "c": 4.075}, "sites": [["Th", "4i", 0, 0.1682, 0], ["Ni", "4j", 0, 0.3917, 0.5], ["Si", "4i", 0, 0.4444, 0], ["Si", "4j", 0, 0.0553, 0.5], ["Si", "4j", 0, 0.281, 0.5]], "relaxed_in": "r²SCAN", "starting_structure": "a calculated one from the Alexandria database"}, "ground_state": {"method": "r²SCAN", "program": "our DFT code", "energy_above_hull_meV_per_atom": 36, "magnetic_order": "none"}, "notes_on_the_results": {"notes": ["Within 1.5 eV of the Fermi level the density of states, per eV and atom and averaged over about 0.1 eV, is highest (0.89) at the upper end of that range. Within 1.5 eV of the Fermi level it is lowest (0.19) at −0.30 eV.", "The remaining notes are on the crystal's structure and ground state.", "Learned potentials relaxed some other structures of this formula and put them higher, and DFT didn't calculate them, so one may still be lower."]}, "run_times": {"this_property": ["Our DFT code, r²SCAN single point with density of states (10 atoms, 9×9×9 k-mesh, 4,624-point k-mesh for the density of states): 70 s on 16 vCPUs (Intel Xeon)."]}}